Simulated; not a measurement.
{"formula": "Sc3Hf4ZrN8", "space_group": "R-3m", "property": "relaxed structure and formation energy", "method": {"name": "r²SCAN", "program": "dft", "known_error": "On compounds other than oxides and halides in our tests, it missed measured formation enthalpies by 0.06 eV per atom and volumes by 1.6% on average. Its competing phases and elements may have used any of our builds. Put on one zero, their energies agreed within 0.13 meV per atom in nine of ten, but about one magnetic run in fifty ended in another state."}, "notes": ["A learned potential took the relaxation's first steps, and DFT finished it. No distortion of lower symmetry was looked for, except any that an order of spins or orbitals brings, so the crystal may be unstable against one.", "The values with spin–orbit coupling rest on a further run, with no atom moved. All the others leave it out.", "The hull is built from a list of measured and predicted phases of these elements, in the same method. Most of those were relaxed by a learned potential and then loosely by DFT, which in a few left the potential's cell as it was.", "In our tests the cohesive energies of 22 transition metals missed by 0.4 eV per atom on average, and a compound carries its elements' errors in proportion.", "The states at the Fermi level are averaged over about 0.1 eV.", "A label such as Hf1 counts that element's sites, in the structure's order.", "The formation energy is relative to hcp Sc (ferromagnetic in r²SCAN, unlike the real metal; the moments lower that metal by about 40 meV per Sc atom), hcp Hf, ω-Zr (lower in r²SCAN than its usual form) and N₂ molecules.", "Our list of phases has no other structure of this formula, so none was compared."], "structure": {"cell": {"a": 6.394, "c": 15.667}, "sites": [["Sc", "9d", 0.5, 0, 0.5], ["Hf", "3a", 0, 0, 0], ["Hf", "9e", 0.5, 0, 0], ["Zr", "3b", 0, 0, 0.5], ["N", "6c", 0, 0, 0.2517], ["N", "18h", 0.1657, 0.8343, 0.0816]], "relaxed_in": "r²SCAN", "before_relaxation": {"source": "a calculated one from the Alexandria database", "space_group": "R-3m", "cell": {"a": 6.421, "c": 15.72}, "sites": [["Sc", "9d", 0.5, 0, 0.5], ["Hf", "3a", 0, 0, 0], ["Hf", "9e", 0.5, 0, 0], ["Zr", "3b", 0, 0, 0.5], ["N", "6c", 0, 0, 0.252], ["N", "18h", 0.1652, 0.8348, 0.0811]]}}, "values": {"formation_energy_eV_per_atom": -2.065, "energy_above_hull_meV_per_atom": 10, "cohesive_energy_eV_per_atom": 7.16, "band_gap_eV": 0.0, "states_at_fermi_level_per_eV_per_atom": 0.24, "unenhanced_sommerfeld_coefficient_mJ_per_K2_per_mol_of_atoms": 0.56, "density_g_per_cm3": 9.45, "volume_Å3_per_atom": 11.55, "magnetic_order": "none", "formation_energy_with_spin_orbit_eV_per_atom": -2.063, "band_gap_with_spin_orbit_eV": 0.0, "states_at_fermi_level_with_spin_orbit_per_eV_per_atom": 0.24, "dimensions_of_bonding": 3, "is_polar": false, "nearest_neighbours_Å": {"Hf–N": 2.24, "Sc–N": 2.27, "Zr–N": 2.28}, "neighbours": {"Sc": "6 N (4 at 2.27 and 2 at 2.28 Å), 4 Sc at 3.20 Å, 2 Zr at 3.20 Å and 6 Hf at 3.20 Å [ScN₆ octahedron]", "Hf1": "6 N at 2.24 Å, 6 Hf at 3.20 Å and 6 Sc at 3.20 Å [HfN₆ octahedron]", "Hf2": "6 N at 2.25 Å, 6 Hf at 3.20 Å, 4 Sc at 3.20 Å and 2 Zr at 3.20 Å [HfN₆ octahedron]", "Zr": "6 N at 2.28 Å, 6 Sc at 3.20 Å and 6 Hf at 3.20 Å [ZrN₆ octahedron]", "N1": "3 Hf at 2.25 Å and 3 Sc at 2.28 Å", "N2": "3 Hf (1 at 2.24 and 2 at 2.25 Å), 2 Sc at 2.27 Å and 1 Zr at 2.28 Å"}, "lowest_mixture_of_other_formulas": [{"formula": "ScHfN2", "space_group": "R-3m", "share_of_atoms": 0.75, "formation_energy_eV_per_atom": -2.111, "structure_is_from": "Alexandria"}, {"formula": "HfZrN2", "space_group": "P6_3/mmc", "share_of_atoms": 0.25, "formation_energy_eV_per_atom": -1.97, "structure_is_from": "Alexandria"}], "energy_above_that_mixture_meV_per_atom": 10}, "notes_on_the_results": {"notes": ["Through its 6 N, Sc shares edges with 4 Sc, 6 Hf and 2 Zr, and corners with 6 Hf. Through its 6 N, Hf1 shares edges with 6 Sc and 6 Hf, and corners with 6 Zr. Through its 6 N, Hf2 shares edges with 4 Sc, 6 Hf and 2 Zr, and corners with 6 Sc. Through its 6 N, Zr shares edges with 6 Sc and 6 Hf, and corners with 6 Hf.", "No lower state came from starting with parallel spins."]}, "run_times": {"relaxation_and_ground_state": ["The learned potential PET-MAD, first guess at the structure, which DFT may not use (16 atoms): 13 s on 4 vCPUs (AMD EPYC).", "r²SCAN single point, 4 runs (16 atoms): from 11 s (4×4×4 k-mesh, spin-polarised) to 26 s (6×6×6 k-mesh, spin-polarised, light settings) on 4 vCPUs (AMD EPYC), summing to 74 s.", "r²SCAN single point (16 atoms, 11×11×11 k-mesh): 19 s on 16 vCPUs (AMD EPYC).", "r²SCAN relaxation (16 atoms, 6×6×6 k-mesh, 5 steps): 15 s on 16 vCPUs (AMD EPYC).", "r²SCAN single point with band energies (16 atoms, 6×6×6 k-mesh, bands at 162 k-points): 15 s on 16 vCPUs (AMD EPYC).", "r²SCAN single point with density of states (16 atoms, 5×5×5 k-mesh, 10×10×10 k-mesh for the density of states): 12 s on 16 vCPUs (AMD EPYC).", "r²SCAN+SOC single point with density of states (16 atoms, 5×5×5 k-mesh, 10×10×10 k-mesh for the density of states): 32 s on 16 vCPUs (AMD EPYC).", "Together these used 31 vCPU-minutes."]}}